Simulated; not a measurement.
{"formula": "GeTe", "space_group": "R3m", "property": "the elastic constants, and the bulk, shear and Young's moduli", "method": {"name": "small strains, starting from the crystal as relaxed in LAK", "program": "VASP 6.6.1", "run_in": "LAK", "as_run": ["VASP strained the relaxed crystal, in LAK."], "by_quantity": ["bulk modulus: LAK, Hill's mean"], "in_general": "The cell is strained slightly along each independent direction, its atoms are relaxed, and the elastic constants are read from the stresses, in the ground state's own method and magnetic order. The moduli are Hill's means for a dense polycrystal at 0 K. They say how a perfect crystal gives at first, and nothing of when it yields or breaks. Our DFT code, VASP or ABINIT gives the forces and stresses, and our own scripts fit the constants to them. Outside our DFT code they also relax the atoms, and they correct VASP's stress for its cutoff."}, "notes": ["VASP strained the relaxed crystal, in LAK."], "caution": "Some of these results are doubtful; see the notes after them.", "structure": {"cell": {"a": 4.195, "c": 12.924}, "sites": [["Ge", "3a", 0, 0, 0], ["Te", "3a", 0, 0, 0.4457]], "relaxed_in": "LAK", "starting_structure": "a calculated one from the Materials Project"}, "values": {"bulk_modulus_in_GPa": 22, "shear_modulus_in_GPa": 13, "Young's_modulus_in_GPa": 32}, "notes_on_the_results": {"notes": ["Elastic constants in GPa (atoms relaxed under strains of about 1%, x along a and y in the plane of a and b): C₁₁ = 66.7, C₁₂ = 18.4, C₁₃ = 15.9, C₃₃ = 16.0, C₄₄ = 12.2, C₁₄ = −9.1.", "A polycrystal, by Hill's mean: bulk modulus 21.9 GPa, shear modulus 12.8 GPa, Young's modulus 32.2 GPa, Poisson's ratio 0.25. The crystal is so anisotropic that the mean is only a rough guide, since Reuss's and Voigt's bounds put the bulk modulus between 16.0 and 27.7 GPa and the shear modulus between 9.3 and 16.3 GPa."]}, "run_times": {"this_calculation": ["The learned potential PET-OMat, finite-difference Hessian to precondition DFT's relaxation, 4 runs (2 atoms): 8 s each on 4 vCPUs (Intel Xeon), summing to 32 s.", "VASP, LAK relaxation in a fixed cell for the elastic constants, 4 runs (2 atoms, 800 k-points): from 1.7 min (2 steps) to 2.3 min (3 steps) on 16 vCPUs, summing to 8.4 min.", "Together these used 2.3 vCPU-hours."]}}